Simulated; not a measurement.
{"formula": "Rb3Sr2PaSe6", "space_group": "C2/m", "property": "Bader charges", "method": {"name": "r²SCAN+rVV10, with Bader's analysis of the density", "program": "our DFT code", "known_error": "In our tests on over 100 crystals, our DFT code's and VASP's mean charges of an element differed by 0.01 e in the median, and by about 0.3 e at most, in perchlorates, where our DFT code's match a calculation with all the electrons."}, "notes": ["A Bader charge is not an oxidation state: in a salt it's usually smaller, and in an alloy it also counts how the atoms share the space.", "Our own script averages the atoms' charges, and gives any maximum of the density on a bond between two like atoms of a non-metal or metalloid to those atoms.", "The values leave out spin–orbit coupling.", "The remaining notes are on the crystal's structure and ground state.", "Few compounds of Pa have been made, so a missing competing phase is likelier than usual.", "The gap in r²SCAN+rVV10 is typically 20 to 30% too narrow, by our tests.", "With spin–orbit coupling a gap in r²SCAN+rVV10 is usually too narrow, so it needn't be nearer the real one than the gap without."], "values": {"mean_charges_e": {"Rb": 0.79, "Sr": 1.5, "Pa": 2.21, "Se": -1.27}, "mean_basin_volumes_Å3": {"Rb": 29.2, "Sr": 19.7, "Pa": 20.2, "Se": 41.3}}, "structure": {"cell": {"a": 7.632, "b": 13.194, "c": 8.248, "beta": 107.95}, "sites": [["Rb", "2a", 0, 0, 0], ["Rb", "4g", 0, 0.3256, 0], ["Sr", "4h", 0, 0.1658, 0.5], ["Pa", "2d", 0, 0.5, 0.5], ["Se", "4i", 0.2668, 0, 0.7048], ["Se", "8j", 0.2191, 0.3482, 0.7023]], "relaxed_in": "r²SCAN+rVV10", "starting_structure": "a calculated one from the Alexandria database"}, "ground_state": {"method": "r²SCAN+rVV10", "program": "our DFT code", "energy_above_hull_meV_per_atom": 0, "magnetic_order": "none"}, "run_times": {"this_property": ["Our DFT code, r²SCAN+rVV10 single point with Bader charges (12 atoms, 100 k-points): 24 s on 16 vCPUs (Intel Xeon)."]}}